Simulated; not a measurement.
{"material": "amorphous Zr₀.₉Mg₀.₁O₁.₉ on monolayer MoS₂", "family": "amorphous insulators on monolayer channels", "design": {"channel": "MoS2", "host": "Zr", "guest": "Mg", "share": 0.1, "nitrogen": 0}, "what": "one cell of amorphous Zr₀.₉Mg₀.₁O₁.₉", "formula": "Mg4Zr32O68", "method": "Quenched from the melt with the learned potential PET-MAD, which also gave the vibrations, and relaxed with its cell in r²SCAN (our DFT code). The gap with vibrations is from one snapshot, so its difference from the gap at rest is noisy. A gap is at Γ. It passes over one filled level for every 20 anions, and up to as many empty ones that are spread over fewer than ten atoms. The optical permittivity is from r²SCAN in VASP.", "check_against_measurements": {"summary": "This method failed its check, against 20 barriers for holes by photoemission on MoS₂ and WS₂ of one or more layers. A change of insulator was 1.31 eV off (root mean square), where 0.5 was allowed and predicting no change gives 1.28. The values were 1.0 eV off, and the worst, one each of TiO₂ and ZnO, 2.5 eV. Three changes of channel on silica were 0.95 eV off, against 0.57. Six conduction edges by internal photoemission were from 0.4 eV too low to 1.4 eV too high. These figures are from before hydrogen was tethered to the anions in the melt. The channel's gap, which the barrier for electrons subtracts, is unchecked, as are the density, the permittivity and the bonds.", "properties": {}}, "caveats": ["By our own rule, a cell is partly crystallised if its cations' strongest Bragg peak is over half a perfect crystal's. Glassy ones have 0.15 to 0.4 of it, and some lie between.", "The hybrid's gaps of these glasses can miss those of real films by about 2 eV either way. Silica's is 9.9 eV against a measured 8.9 (Afanas'ev and Stesmans, 2000)."], "quench_ps": 14.4, "partly_crystallised": false, "density_g_cm3": 5.219, "optical_permittivity_zz": 4.504, "gap_ev": {"r2scan": 4.281, "hse06": 5.37, "dielectric_dependent_pbe0": 5.868, "dielectric_dependent_pbe0_with_vibrations": 5.436}, "cations": {"Mg": {"anions_around": 5.25, "median_bond_angstrom": 2.07}, "Zr": {"anions_around": 6.656, "median_bond_angstrom": 2.136}}, "largest_force_left_ev_angstrom": 0.021, "structure_from_learned_potential": {"lattice_angstrom": [[11.052, 0.0, 0.0], [0.0, 11.052, 0.0], [0.0, 0.0, 11.052]], "sites_fractional": [["Mg", 0.8336, 0.4869, 0.9611], ["Zr", 0.2318, 0.4535, 0.3772], ["O", 0.3033, 0.954, 0.7225], ["O", 0.87, 0.814, 0.8834], ["O", 0.5432, 0.6321, 0.5104], ["O", 0.4711, 0.5668, 0.0555], ["O", 0.1828, 0.2825, 0.3214], ["Zr", 0.0466, 0.781, 0.9403], ["O", 0.6999, 0.9036, 0.4699], ["Zr", 0.4922, 0.2189, 0.2719], ["Mg", 0.8868, 0.993, 0.8351], ["O", 0.0728, 0.9483, 0.842], ["Zr", 0.131, 0.6506, 0.2013], ["Zr", 0.2634, 0.9637, 0.1479], ["Mg", 0.6084, 0.1939, 0.5732], ["Zr", 0.9283, 0.2308, 0.0388], ["O", 0.3159, 0.1897, 0.8116], ["O", 0.9877, 0.4032, 0.031], ["O", 0.7397, 0.5617, 0.1007], ["O", 0.1006, 0.3365, 0.7865], ["O", 0.4093, 0.4044, 0.688], ["Zr", 0.7408, 0.4282, 0.6878], ["Zr", 0.4336, 0.0313, 0.8449], ["O", 0.4957, 0.1068, 0.4307], ["Zr", 0.767, 0.7132, 0.1868], ["O", 0.7095, 0.7752, 0.6889], ["O", 0.9695, 0.1621, 0.4868], ["Zr", 0.1812, 0.601, 0.6359], ["O", 0.6261, 0.7793, 0.0546], ["O", 0.3234, 0.6481, 0.2752], ["O", 0.5699, 0.9091, 0.8796], ["O", 0.2837, 0.1935, 0.5342], ["O", 0.2945, 0.0228, 0.9727], ["O", 0.1038, 0.7435, 0.7656], ["Zr", 0.4181, 0.4922, 0.8933], ["O", 0.0037, 0.5973, 0.6124], ["Zr", 0.2967, 0.7792, 0.4094], ["Zr", 0.8499, 0.0049, 0.5254], ["O", 0.6505, 0.2692, 0.7258], ["O", 0.2734, 0.4004, 0.9747], ["O", 0.6054, 0.7614, 0.2922], ["O", 0.7887, 0.5888, 0.585], ["Zr", 0.9556, 0.2361, 0.6974], ["Zr", 0.2537, 0.3023, 0.6795], ["O", 0.5052, 0.0836, 0.6811], ["O", 0.4078, 0.3765, 0.3881], ["O", 0.1969, 0.469, 0.1942], ["Zr", 0.2576, 0.3003, 0.1346], ["O", 0.1478, 0.6414, 0.0188], ["O", 0.812, 0.6541, 0.366], ["O", 0.544, 0.1214, 0.9674], ["O", 0.4403, 0.3363, 0.1468], ["O", 0.091, 0.9121, 0.0683], ["Zr", 0.8889, 0.6963, 0.7262], ["O", 0.1634, 0.8169, 0.2775], ["Zr", 0.6303, 0.731, 0.8503], ["Zr", 0.3759, 0.0313, 0.5651], ["O", 0.0816, 0.5794, 0.3714], ["O", 0.5857, 0.0496, 0.2058], ["O", 0.564, 0.3894, 0.9225], ["Zr", 0.4541, 0.718, 0.151], ["O", 0.9008, 0.1415, 0.2007], ["O", 0.1286, 0.2006, 0.0448], ["Zr", 0.1345, 0.1319, 0.417], ["O", 0.487, 0.6423, 0.8114], ["O", 0.9595, 0.7316, 0.1635], ["O", 0.7772, 0.0775, 0.9612], ["O", 0.6548, 0.3017, 0.2598], ["O", 0.3946, 0.8876, 0.2707], ["Zr", 0.9781, 0.9299, 0.2203], ["Zr", 0.125, 0.9063, 0.6641], ["Zr", 0.8118, 0.2416, 0.3288], ["O", 0.8407, 0.3422, 0.821], ["O", 0.973, 0.1533, 0.8803], ["O", 0.9382, 0.8688, 0.6358], ["O", 0.2456, 0.5373, 0.7917], ["O", 0.7983, 0.9057, 0.1592], ["O", 0.951, 0.9348, 0.3941], ["O", 0.7355, 0.1403, 0.4582], ["O", 0.7623, 0.3173, 0.0399], ["O", 0.3409, 0.8104, 0.0613], ["O", 0.313, 0.5878, 0.4986], ["Zr", 0.9208, 0.5255, 0.4562], ["Zr", 0.6895, 0.72, 0.4984], ["Mg", 0.6066, 0.4268, 0.1055], ["Zr", 0.1579, 0.1127, 0.881], ["O", 0.4411, 0.8726, 0.4912], ["O", 0.9007, 0.3923, 0.3402], ["O", 0.1924, 0.7676, 0.5594], ["O", 0.968, 0.5952, 0.8741], ["O", 0.8419, 0.0907, 0.6912], ["O", 0.1659, 0.4181, 0.5538], ["Zr", 0.6696, 0.2384, 0.8993], ["Zr", 0.1111, 0.4782, 0.9183], ["O", 0.2091, 0.9749, 0.489], ["O", 0.6306, 0.3826, 0.535], ["Zr", 0.6555, 0.9747, 0.0461], ["O", 0.3406, 0.1325, 0.1991], ["Zr", 0.4749, 0.4694, 0.529], ["Zr", 0.5578, 0.9398, 0.3525], ["O", 0.886, 0.3757, 0.5904], ["O", 0.125, 0.0464, 0.258], ["O", 0.7443, 0.5767, 0.818], ["O", 0.1093, 0.1229, 0.6859]]}, "structure_after_r2scan": {"lattice_angstrom": [[11.176, 0.248, -0.175], [0.248, 10.974, -0.437], [-0.175, -0.437, 10.673]], "sites_fractional": [["Mg", 0.8217, 0.4798, 0.976], ["Zr", 0.1985, 0.3801, 0.3888], ["O", 0.3283, 0.9428, 0.7126], ["O", 0.9464, 0.7946, 0.8997], ["O", 0.4816, 0.6532, 0.4816], ["O", 0.4521, 0.6506, 0.9536], ["O", 0.0896, 0.2546, 0.3252], ["Zr", 0.1298, 0.7949, 0.9416], ["O", 0.7224, 0.8819, 0.4812], ["Zr", 0.499, 0.2351, 0.2851], ["Mg", 0.9333, 0.9753, 0.8517], ["O", 0.1144, 0.9637, 0.8424], ["Zr", 0.1011, 0.608, 0.2167], ["Zr", 0.2529, 0.0081, 0.1413], ["Mg", 0.6, 0.2018, 0.5808], ["Zr", 0.9642, 0.2615, 0.1122], ["O", 0.3063, 0.1729, 0.7538], ["O", 0.995, 0.4445, 0.051], ["O", 0.7251, 0.5497, 0.1194], ["O", 0.1003, 0.3084, 0.8025], ["O", 0.4225, 0.374, 0.693], ["Zr", 0.6998, 0.4431, 0.7109], ["Zr", 0.4559, 0.058, 0.8509], ["O", 0.4853, 0.1289, 0.4401], ["Zr", 0.7502, 0.7096, 0.2023], ["O", 0.6782, 0.7872, 0.7109], ["O", 0.9349, 0.1677, 0.4942], ["Zr", 0.1393, 0.6009, 0.6238], ["O", 0.6432, 0.7762, 0.0481], ["O", 0.3709, 0.6702, 0.2404], ["O", 0.5324, 0.9033, 0.9133], ["O", 0.2574, 0.2158, 0.509], ["O", 0.3135, 0.0957, 0.9749], ["O", 0.1562, 0.7483, 0.7547], ["Zr", 0.44, 0.4774, 0.8656], ["O", 0.968, 0.6533, 0.5763], ["Zr", 0.3298, 0.7879, 0.3952], ["Zr", 0.8549, 0.0006, 0.5516], ["O", 0.6643, 0.268, 0.7357], ["O", 0.2945, 0.3868, 0.9369], ["O", 0.5887, 0.7947, 0.2769], ["O", 0.7545, 0.589, 0.6], ["Zr", 0.9533, 0.275, 0.669], ["Zr", 0.2464, 0.3325, 0.68], ["O", 0.5219, 0.0804, 0.6816], ["O", 0.3974, 0.3729, 0.3795], ["O", 0.2136, 0.441, 0.2085], ["Zr", 0.2989, 0.3076, 0.1002], ["O", 0.1478, 0.6328, 0.0277], ["O", 0.7592, 0.643, 0.3806], ["O", 0.5913, 0.1364, 0.9525], ["O", 0.4723, 0.3349, 0.1257], ["O", 0.0753, 0.9256, 0.0755], ["Zr", 0.8753, 0.71, 0.7416], ["O", 0.1521, 0.7706, 0.2823], ["Zr", 0.6, 0.7174, 0.858], ["Zr", 0.3719, 0.0619, 0.5713], ["O", 0.0765, 0.5358, 0.3893], ["O", 0.5842, 0.0561, 0.2075], ["O", 0.6004, 0.4272, 0.9157], ["Zr", 0.4433, 0.7665, 0.1234], ["O", 0.8873, 0.1467, 0.2212], ["O", 0.1401, 0.2119, 0.0623], ["Zr", 0.105, 0.1108, 0.44], ["O", 0.537, 0.5718, 0.7261], ["O", 0.9409, 0.7015, 0.2075], ["O", 0.7831, 0.0127, 0.9295], ["O", 0.6591, 0.3039, 0.2747], ["O", 0.3746, 0.9137, 0.2505], ["Zr", 0.9912, 0.8919, 0.2361], ["Zr", 0.1657, 0.9005, 0.653], ["Zr", 0.8114, 0.2471, 0.3625], ["O", 0.8518, 0.3702, 0.8086], ["O", 0.9611, 0.1603, 0.9325], ["O", 0.9193, 0.881, 0.6764], ["O", 0.2314, 0.5154, 0.7708], ["O", 0.8061, 0.8991, 0.1829], ["O", 0.9818, 0.9456, 0.4248], ["O", 0.7143, 0.1095, 0.4565], ["O", 0.792, 0.3066, 0.0383], ["O", 0.2968, 0.848, 0.0277], ["O", 0.2724, 0.4841, 0.5436], ["Zr", 0.8839, 0.5242, 0.4553], ["Zr", 0.6454, 0.7246, 0.5226], ["Mg", 0.6406, 0.39, 0.1093], ["Zr", 0.153, 0.1392, 0.8721], ["O", 0.4677, 0.8957, 0.4858], ["O", 0.884, 0.3969, 0.3057], ["O", 0.2223, 0.7363, 0.5331], ["O", 0.0027, 0.5683, 0.7899], ["O", 0.8533, 0.1221, 0.7118], ["O", 0.0831, 0.381, 0.5784], ["Zr", 0.7583, 0.196, 0.8779], ["Zr", 0.1051, 0.4831, 0.9086], ["O", 0.235, 0.9623, 0.4829], ["O", 0.6048, 0.3801, 0.538], ["Zr", 0.6712, 0.9706, 0.052], ["O", 0.3343, 0.1689, 0.2177], ["Zr", 0.4565, 0.4819, 0.5356], ["Zr", 0.5898, 0.9689, 0.3725], ["O", 0.8374, 0.3751, 0.5554], ["O", 0.1297, 0.0216, 0.2737], ["O", 0.7561, 0.6075, 0.8525], ["O", 0.094, 0.0932, 0.6496]]}, "run_times": ["r²SCAN and HSE06 on the channel in our DFT code, 2 runs (3 to 12 atoms): 8 to 30 s each on 16 vCPUs (AMD EPYC, Intel Xeon).", "melt, quench and vibrations of the glass with PET-MAD, 6 runs (104 atoms): 2,527 to 2,628 s each on 4 vCPUs (AMD EPYC).", "r²SCAN relaxation of the glass in our DFT code, 6 runs (104 atoms): 164 to 568 s each on 16 vCPUs (AMD EPYC).", "levels of the glass in our DFT code, once with HSE06 and twice with dielectric-dependent PBE0, 6 runs (104 atoms): 197 to 679 s each on 16 vCPUs (AMD EPYC, Intel Xeon).", "melt and quench of the film with PET-MAD, 16 runs (125 atoms): 1,475 to 3,517 s each on 4 vCPUs (AMD EPYC).", "relaxation of the sheet on the film with PET-MAD and D3, 16 runs (161 atoms): 392 to 826 s each on 4 vCPUs (AMD EPYC).", "r²SCAN+rVV10 relaxation of the stack in our DFT code, 16 runs (161 atoms): 52 to 155 s each on 16 vCPUs (AMD EPYC, Intel Xeon)."]}